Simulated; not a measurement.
{"formula": "Tl3Ge2Br7", "space_group": "I4/mmm", "property": "large polarons", "method": {"name": "r²SCAN+rVV10, by Fröhlich's model and Feynman's solution of it, from the band masses, the Born charges and the vibrations at Γ, with the response to a field in r²SCAN", "program": "dft", "known_error": "In our tests on six simple semiconductors and halides, the electrons' coupling lay within 20% of the value that follows from measurements in five (listed by Devreese, arXiv:cond-mat/0004497) and was half of it in CuCl (whose measured phonon we took from memory), and holes, edges of d or f bands and compounds of Pb, Bi or Po weren't tested."}, "notes": ["The values leave out spin–orbit coupling.", "The remaining notes are on the crystal's structure and ground state.", "Without spin–orbit coupling, the gap in r²SCAN+rVV10 of a halide of Tl or Pb is typically about 10% too narrow."], "caution": "Some of these results are doubtful; see the notes after them.", "values": {"electron_frohlich_coupling": null, "electron_polaron_binding_meV": null, "electron_polaron_mass_m_e": null, "hole_frohlich_coupling": null, "hole_polaron_binding_meV": null, "hole_polaron_mass_m_e": null, "mean_longitudinal_polar_phonon_meV": null}, "structure": {"cell": {"a": 5.398, "c": 26.957}, "sites": [["Tl", "2a", 0, 0, 0], ["Tl", "4e", 0, 0, 0.1792], ["Ge", "4e", 0, 0, 0.3967], ["Br", "2b", 0, 0, 0.5], ["Br", "4e", 0, 0, 0.2969], ["Br", "8g", 0, 0.5, 0.0979]], "relaxed_in": "r²SCAN+rVV10", "starting_structure": "a calculated one from the Alexandria database"}, "ground_state": {"method": "r²SCAN+rVV10", "program": "dft", "energy_above_hull_meV_per_atom": 53, "magnetic_order": "none"}, "notes_on_the_results": {"notes": ["A vibration at Γ is imaginary, at 25i cm⁻¹, so the crystal would distort. That vibration's kinetic energy is 71% Tl and 28% Br. The model can't be solved with that vibration. ε∞, which doesn't depend on the vibrations, is 7.21."]}, "run_times": {"this_property": ["r²SCAN+rVV10 finite-difference Γ-point phonons with their ground state, 2 runs (12 atoms): 8.5 min (64 k-points) and 9.8 min (243 k-points) on 16 vCPUs (Intel Xeon).", "r²SCAN DFPT permittivity and Born charges with their ground state (12 atoms, 64 k-points, 1,344-point k-mesh for the field's response in a reduced basis): 14 min on 32 vCPUs (AMD EPYC).", "r²SCAN+rVV10 single point with band energies, 2 runs (12 atoms, 64 k-points): 8 s (bands at 49 k-points) and 9 s (bands at 42 k-points) on 16 vCPUs (AMD EPYC).", "Together these used 13 vCPU-hours."]}}